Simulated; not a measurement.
{"formula": "TiO2", "space_group": "P4_2/mnm", "property": "a U for most anions' p and metals' d shells, and the gap", "method": {"name": "ACBN0, starting from the crystal as relaxed in r²SCAN", "program": "Octopus 16.4; Quantum ESPRESSO 7.5", "run_in": "PBEsol+U by ACBN0", "as_run": ["Octopus calculated a U, less its J, for each shell below, from its own orbitals and occupations by ACBN0, self-consistently in PBEsol, without spin or spin–orbit coupling and with no atom moved."], "by_quantity": ["band gap: PBEsol with ACBN0's U's"], "in_general": "ACBN0 gives most anions' p shells and most metals' filled or filling d shells a U, from their Hartree–Fock energy, self-consistently in PBEsol without spin–orbit coupling. Its orbitals aren't orthogonalised, which can change gaps by 1 eV. A magnet starts from its ground state's order, and its orbitals' states aren't searched. On 67 crystals, four magnetic, our tests missed measured gaps by 0.5 eV on average, and by up to 2.4. Octopus calculates the U's and the bands, and Quantum ESPRESSO checks the gap with the same U's. Our own scripts read the gaps from them."}, "notes": ["Octopus calculated a U, less its J, for each shell below, from its own orbitals and occupations by ACBN0, self-consistently in PBEsol, without spin or spin–orbit coupling and with no atom moved.", "Hubbard U: Ti 3d 0.99 and O 2p 8.52 eV. No other shell gets one. A state counts towards a U by its share on that shell, so the U is smaller, often by half, where the shell's band mixes with another.", "The band edges were sought on the k-mesh, and at the ground state's own edges and nearest valleys."], "values": {"band_gap_by_ACBN0_in_eV": 3.04, "mean_U_of_the_most_electronegative_anion's_p_shell_by_ACBN0_in_eV": 8.5}, "structure": {"cell": {"a": 4.597, "c": 2.953}, "sites": [["Ti", "2a", 0, 0, 0], ["O", "4f", 0.3046, 0.3046, 0]], "relaxed_in": "r²SCAN", "starting_structure": "a measured one from the Crystallography Open Database"}, "notes_on_the_results": {"notes": ["Band gap: those U's give 3.04 eV (Quantum ESPRESSO, which checks it, gives 3.06 eV). It is direct. In plain PBEsol, on the same structure, the gap is 1.87 eV."]}, "run_times": {"this_calculation": ["Octopus, PBEsol ACBN0 self-consistent DFT+U ground state with a second run without U (6 atoms, 96 k-points, 18×28×28 real-space grid): 3.1 min on 16 vCPUs (AMD EPYC)."]}}